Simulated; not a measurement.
{"formula": "C12H8Cl2O9Pb2S2", "space_group": "P-1", "property": "band gap", "method": {"name": "HSE06, without phonons or spin–orbit coupling, but for the values that name the coupling", "program": "dft", "known_error": "In our tests on ten halides of Tl or Pb, HSE06 without spin–orbit coupling missed the measured gap by 0.3 eV on average, either way."}, "notes": ["The change that spin–orbit coupling makes to the gap is from HSE06 made self-consistent with it.", "HSE06's band edges weren't searched for again with the coupling, so its gap with that may really be narrower.", "In our tests on five halides of Tl or Pb, HSE06's gap with the coupling was 0.4 to 1.0 eV narrower than the measured one.", "Coordinates of k are in the reciprocal axes of the conventional cell."], "caution": "The crystal's structure or ground state is in some doubt; see the notes after the results.", "values": {"band_gap_eV": 4.03, "gap_type": "direct", "valence_top_at": "zone-boundary point k = (0.5, 0, 0)", "conduction_bottom_at": "zone-boundary point k = (0.5, 0, 0)", "least_direct_gap_eV": 4.03, "band_gap_with_spin_orbit_eV": 3.8, "least_direct_gap_with_spin_orbit_eV": 3.8}, "structure": {"cell": {"a": 7.096, "b": 10.47, "c": 12.307, "alpha": 93.69, "beta": 89.66, "gamma": 110.59}, "sites": [["Pb", "2i", 0.1793, 0.4002, 0.4603], ["Pb", "2i", 0.1998, 0.9329, 0.4284], ["H", "2i", 0.0975, 0.6672, 0.2128], ["H", "2i", 0.0766, 0.4003, 0.9659], ["H", "2i", 0.127, 0.2624, 0.0797], ["H", "2i", 0.2224, 0.2577, 0.269], ["H", "2i", 0.3909, 0.5985, 0.2841], ["H", "2i", 0.3986, 0.0946, 0.8853], ["H", "2i", 0.4942, 0.4909, 0.2745], ["H", "2i", 0.4934, 0.763, 0.8386], ["C", "2i", 0.0301, 0.1849, 0.1295], ["C", "2i", 0.0327, 0.426, 0.7981], ["C", "2i", 0.0351, 0.9162, 0.6947], ["C", "2i", 0.0828, 0.1831, 0.2374], ["C", "2i", 0.0989, 0.5063, 0.709], ["C", "2i", 0.13, 0.4642, 0.8984], ["C", "2i", 0.1442, 0.9142, 0.9142], ["C", "2i", 0.2079, 0.0166, 0.7433], ["C", "2i", 0.2641, 0.0161, 0.8514], ["C", "2i", 0.2694, 0.6271, 0.7264], ["C", "2i", 0.2948, 0.5857, 0.9133], ["C", "2i", 0.3654, 0.6685, 0.8279], ["O", "2i", 0.0163, 0.0839, 0.4096], ["O", "2i", 0.0071, 0.469, 0.6122], ["O", "2i", 0.2236, 0.2225, 0.6324], ["O", "2i", 0.2118, 0.7542, 0.5619], ["O", "2i", 0.3664, 0.501, 0.2903], ["O", "2i", 0.4121, 0.0782, 0.5667], ["O", "2i", 0.4333, 0.6237, 0.5394], ["O", "2i", 0.4575, 0.1616, 0.347], ["O", "2i", 0.4681, 0.7712, 0.2732], ["S", "2i", 0.3521, 0.1477, 0.6635], ["S", "2i", 0.3728, 0.7198, 0.6134], ["Cl", "2i", 0.2114, 0.9122, 0.0496], ["Cl", "2i", 0.4131, 0.6332, 0.0398]], "relaxed_in": "r²SCAN+rVV10", "starting_structure": "a measured one from the Crystallography Open Database"}, "ground_state": {"method": "r²SCAN+rVV10", "program": "dft", "energy_above_hull_meV_per_atom": 245, "band_gap_eV": 3.3, "band_gap_with_spin_orbit_eV": 3.1, "magnetic_order": "none"}, "notes_on_the_results": {"notes": ["The remaining notes are on the crystal's structure and ground state.", "Its volume ends 5% smaller than in the measured structure from which it began. The calculation leaves out thermal and zero-point expansion.", "The ground state's band edges weren't searched for again with spin–orbit coupling, so its gap with that may be too wide."]}, "run_times": {"this_property": ["HSE06 single point with band energies, 2 runs (70 atoms): 59 s (6 k-points, bands at 1 k-point) and 1.7 min (8 k-points, bands at 4 k-points) on 32 vCPUs (Intel Xeon).", "HSE06+SOC single point with band energies (70 atoms, 6 k-points, bands at 1 k-point): 1.7 min on 32 vCPUs (AMD EPYC).", "Together these used 2.3 vCPU-hours."]}}